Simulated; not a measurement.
{"step": "MoOCl* → MoO* + Cl*", "face": "β-Mo₂N(001)", "about": "Part of a network of reactions for the thermal atomic layer deposition of Mo2N on itself. The slab was cut from the crystal at rev-vdW-DF2's lattice (a = 4.244, c = 7.987 Å), and is 10.3 Å thick, with its lowest 67% of atoms held and Mo and N outermost. In rev-vdW-DF2 it had the lowest surface energy of 12 endings with the film's own formula, of 8 low-index faces that aren't polar, each in its smallest cell. In rev-vdW-DF2's tests of this slab with Cl, CO and an adatom, a finer k-mesh than the energies' moved an energy of adsorption by up to 0.03 eV (1.3%), a wider cell (where the site was the same) by 0.01 eV (0.4%), and more held layers by 0.01 eV (0.6%), where the percentages are of those energies' mean size. In rev-vdW-DF2 3.5% of the bulk crystal's phonon modes are imaginary, down to 125i cm⁻¹, so it may distort, though this slab didn't. By that functional's static energies this ending would take up more N wherever the film is stable, so a lone fragment here binds to a face that would probably be partly covered. Vibrations are taken on a rigid slab, so by the reduced mass the stretch of a bond to one of its N, other than H's, can be a quarter or more too low. The film is taken to be this form of the crystal, though it may grow in another, or be amorphous.", "method": "Plane-wave PAW DFT in our DFT code. rev-vdW-DF2 made the structures and vibrations, from starts that learned potentials proposed, and r²SCAN+rVV10, optB88-vdW and RPBE are single points on those structures. optB88-vdW is close kin to rev-vdW-DF2, so their agreement shows little, and RPBE has no dispersion, so it binds large fragments too weakly. A star marks what is adsorbed. Each fragment is alone in its cell on a clean face, where a film that grows is crowded and rough. Energies are electronic, with no zero-point energy unless they say so. The slab is Mo72N36, with its lowest 72 atoms held, in a cell of 1.08 nm² by 25 Å, with a dipole correction. Its k-mesh is 2×2 shifted for structures and 3×3 shifted for energies, which are extrapolated from a Gaussian smearing of 0.2 eV. Each energy had a search for lower electronic states. rev-vdW-DF2's also tested for a magnet, and the other methods have spin only where it found one. Wavenumbers are with the slab held still, so by the reduced mass the stretch of a bond to one of its atoms is too low, by up to about half where that atom is much the lighter. Reactants and products are each at their lowest found, and apart, from runs that aren't among those timed here. Atoms count as bonded within 1.22 times the sum of their covalent radii plus 0.1 Å, and hollows of different stacking aren't told apart.", "search": "The learned potential PET-MAD began 18 scans and 40 guesses with the bonds half made, and refined the lowest, which it also tried at 24 other places. Another learned potential climbed from 32 copies of the lowest tops. DFT tried 2 of the lowest paths, and a lower one may exist. Moves between sites and conformers are taken to be faster than the step. One calculator jumped between all these structures, which is the likely cause of any warning on its trajectory's energy.", "known_errors": ["Against 15 barriers of small molecules on Ru, Rh, Ir and NiAl, derived from measurements (three are those of functionals that match molecular beams, one of them RPBE), the mean absolute error was 0.41 eV (46% of the mean size) in rev-vdW-DF2, 0.50 (55%) in r²SCAN+rVV10, 0.35 (39%) in optB88-vdW and 0.16 (18%) in RPBE. On average rev-vdW-DF2 put the 7 from the gas 0.56 eV (77%) too low, the 5 splittings on the surface 0.29 eV (31%) too low and the 3 recombinations 0.28 eV (22%) too high. In rev-vdW-DF2, 29 differences between them of over 0.2 eV (0.87 on average) were 58% off, and 86% had the right sign. So rev-vdW-DF2 missed our pass mark (0.2 eV and 25%, with differences under 50% off and 85% right in sign). RPBE met it. Trends between faces are barely tested. No measured case had a halogen, a precursor or a large ligand, or was on Mo or a silicide.", "In all 26 whole reactions that were checked against tabulated enthalpies (of metal halides, carbonyls and RuO₄), all four methods put the way from the gaseous precursor to the film too far uphill, by a mean 1.6 to 1.9 eV a molecule (47% to 57% of the mean size). Their spread doesn't show this error, and how it's shared among the steps is unknown.", "A random 162 steps were searched again on PET-MAD alone, about three times as hard and from another seed. In rev-vdW-DF2 its top was over 0.1 eV lower (about 14% of a typical barrier) in 24, and that much higher in 11. Only 10 of the lower ones were converged saddles that lead to the products, and those were at most 0.5 eV lower.", "As a test of the program alone, VASP made r²SCAN+rVV10 single points on the same structures for 1099 steps of smaller fragments without spin. Its barriers differed from our DFT code's by a mean 0.004 eV (0.6% of their mean size), and by at most 0.03."], "outcome": "The top is a saddle that was converged on DFT's forces, with a negative curvature along its mode. DFT relaxations from its two sides gave the structures before and after it. Those could stop at 0.05 eV/Å, so either may be a shelf and no true minimum.", "top_above_the_reactants_eV": {"rev-vdW-DF2": 1.07, "r²SCAN+rVV10": 1.21, "optB88-vdW": 1.05, "RPBE": 1.17, "range": "0.16 eV, 14% of their mean size (0.16 eV without RPBE)"}, "reaction_energy_eV": {"rev-vdW-DF2": 0.91, "r²SCAN+rVV10": 1.02, "optB88-vdW": 0.89, "RPBE": 1.0, "range": "0.13 eV, 14% of their mean size (0.13 eV without RPBE)", "signs": "agree"}, "rates": {"about": "By transition-state theory, at kT/h over the highest in free energy of the top and the two sides, with no tunnelling, diffusion or count of equivalent paths. Where two fragments meet, a constant is per site, and is to be multiplied by both coverages. The adsorbate's atoms vibrate harmonically on a rigid slab, with imaginary modes and those under 50 cm⁻¹ raised to that, which understates the entropy of what is loosely bound.", "°C": [200, 300, 400], "forward": {"rev-vdW-DF2_zero_point_change_to_the_top_eV": -0.03, "rev-vdW-DF2_prefactor_over_the_top_at_300_°C_per_s": "9.3e+12", "log10_rate_constant_per_s": {"rev-vdW-DF2": [1.8, 3.8, 5.2], "r²SCAN+rVV10": [0.4, 2.6, 4.2], "optB88-vdW": [2.0, 4.0, 5.3], "RPBE": [0.7, 2.9, 4.4], "range": [1.6, 1.4, 1.1], "range_without_RPBE": [1.6, 1.4, 1.1]}}, "backward": {"rev-vdW-DF2_zero_point_change_to_the_top_eV": -0.01, "rev-vdW-DF2_prefactor_over_the_top_at_300_°C_per_s": "3.2e+12", "log10_rate_constant_per_s": {"rev-vdW-DF2": [10.9, 11.2, 11.4], "r²SCAN+rVV10": [10.6, 10.9, 11.2], "optB88-vdW": [10.9, 11.2, 11.4], "RPBE": [10.7, 11.0, 11.3], "range": [0.3, 0.3, 0.2], "range_without_RPBE": [0.3, 0.3, 0.2]}}}, "in_rev-vdW-DF2": {"apart": {"MoOCl*": "Mo to 4 Mo; Cl to 1 Mo; O to 1 Mo", "MoO*": "Mo to 4 Mo; O to 1 Mo", "Cl*": "Cl to 2 Mo"}, "along_the_path": {"before": {"eV_against_the_top_on_the_structures_mesh": -1.06, "parting_Mo1–Cl2_Å": 2.38, "bonded": "Mo to 4 Mo; Cl to 1 Mo; O to 1 Mo"}, "top": {"eV_against_the_top_on_the_structures_mesh": 0.0, "parting_Mo1–Cl2_Å": 4.58, "bonded": "Mo to 4 Mo; Cl to 2 Mo; O to 1 Mo"}, "after": {"eV_against_the_top_on_the_structures_mesh": 0.0, "parting_Mo1–Cl2_Å": 4.73, "bonded": "Mo to 4 Mo; Cl to 2 Mo; O to 1 Mo"}}, "at_the_top": {"bonds_to_the_slab_Å": {"Mo1–Mo(s)": [2.59, 2.6, 2.7, 2.74], "Cl2–Mo(s)": [2.56, 2.7], "O3–Mo(s)": [2.03]}, "own_bonds_Å": {"Mo1–O3": 1.82}, "bader_charge_e": -1.02, "bader_charges_e": {"Mo1": 0.53, "Cl2": -0.62, "O3": -0.93}, "work_function_eV": {"clean": 4.15, "with_it": 4.37}, "d_band_centre_of_the_bonded_atoms_when_clean_eV": -0.3, "largest_move_of_a_slab_atom_Å": 0.14, "wavenumbers_cm-1": "37 80 99 129 164 212 241 391 687", "structure_Å": "Mo1 0.00 0.00 1.44; Cl2 2.95 3.50 1.69; O3 -1.27 -1.27 1.75; Mo(s) -1.49 -1.48 -0.25; Mo(s) 1.52 1.52 -0.26; Mo(s) -1.38 1.45 -0.21; Mo(s) 1.45 -1.39 -0.21; Mo(s) 4.47 4.47 -0.32; Mo(s) 1.63 4.52 -0.25"}}, "doubts": ["Some of these results are doubtful; see the notes after them."], "notes_on_the_results": {"doubts": ["On a rigid slab the saddle has no imaginary mode, so its lowest one is left out of the rates."]}, "run_times": ["a search for a fragment's poses with the learned potential PET-MAD (111 atoms): 930 s on 16 vCPUs (AMD EPYC).", "a search for a step's saddles with the learned potential PET-MAD (111 atoms): 1,312 s on 16 vCPUs (Intel Xeon).", "rev-vdW-DF2 search for a saddle and its ends in our DFT code, with the learned potential PET-MAD choosing the steps, 2 runs (111 atoms): 800 to 1,809 s each on 16 vCPUs (Intel Xeon).", "rev-vdW-DF2 relaxation of a slab in our DFT code (108 atoms): 56 s on 16 vCPUs (AMD EPYC).", "rev-vdW-DF2 single point on a slab in our DFT code, with a search for lower electronic states, 3 runs (108 to 111 atoms): 35 to 680 s each on 16 vCPUs (AMD EPYC, Intel Xeon).", "r²SCAN+rVV10 single point on a slab in our DFT code, with a search for lower electronic states, 2 runs (108 to 111 atoms): 242 to 332 s each on 16 vCPUs (AMD EPYC, Intel Xeon).", "optB88-vdW single point on a slab in our DFT code, with a search for lower electronic states, 2 runs (108 to 111 atoms): 142 to 247 s each on 16 vCPUs (Intel Xeon).", "RPBE single point on a slab in our DFT code, with a search for lower electronic states, 2 runs (108 to 111 atoms): 69 to 180 s each on 16 vCPUs (AMD EPYC, Intel Xeon).", "searches for saddles and their ends with a learned potential, and not DFT (111 atoms): 23 s on one shared H100.", "rev-vdW-DF2 force constants of an adsorbate by finite differences in our DFT code (111 atoms): 340 s on 16 vCPUs (AMD EPYC)."]}